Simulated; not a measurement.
{"film": "Mo5Si3", "face": "Mo₅Si₃(110)", "precursor": "MoBr4", "co_reactants": ["SiH2Cl2"], "about": "A calculated cycle of thermal atomic layer deposition (ALD), in growth on one face of the film itself, so it says nothing of nucleation on another material. Its values are calculated, and use a measurement only where they say so. The precursor and the process may never have been tried, and volatility wasn't calculated. * marks an adsorbed species, (g) a gas and (s) a solid. Formulas show which atoms are joined, and no multiple bonds.", "caveat": "In rev-vdW-DF2's tests of this slab with Cl, CO and an adatom, a finer k-mesh than the energies' moved an energy of adsorption by up to 0.01 eV (0.7%), a wider cell (where the site was the same) by 0.010 eV (0.5%), and more held layers by 0.11 eV (5.8%), where the percentages are of those energies' mean size.", "series": ["Thermal ALD on Mo₅Si₃(110) with SiH2Cl2, in which the metal's precursor changes", "Thermal ALD on Mo₅Si₃(110) from MoBr4, in which the co-reactant changes", "Thermal ALD from MoBr4 and SiH2Cl2, in which the film or its face changes"], "conditions": "MoBr4 at 10 Pa for 2 s, then SiH2Cl2 at 100 Pa for 10 s, each followed by 5 s in vacuum.", "method": {"slab": "The slab was cut from the crystal at rev-vdW-DF2's lattice (a = 9.661, c = 4.905 Å), and is 6.8 Å thick, with its lowest 39% of atoms held and Si outermost. In rev-vdW-DF2 it had the lowest surface energy of 18 endings of 3 low-index faces that aren't polar, each in its smallest cell, at chemical potentials midway between those of the film's equilibria with its two neighbouring solids.", "dft": "Plane-wave PAW DFT in our DFT code. Each adsorbed fragment and each step was calculated alone on a slab about 11 to 14 Å wide. Learned potentials proposed poses and paths, and rev-vdW-DF2 gave the structures and the adsorbates' harmonic vibrations. r²SCAN+rVV10, optB88-vdW and RPBE are single points on those. optB88-vdW is close kin to rev-vdW-DF2, so their agreement shows little. RPBE has no dispersion, and can leave a molecule unbound on those structures, which acts as a false barrier to its landing, so its kinetics means little for bulky precursors.", "network": "The steps were listed by rule: the loss of each ligand, the scissions of small fragments, chosen transfers of H and of ligands, and the ways to volatile products. A step outside that list may be faster. A metal complex or silane that any of our cycles doses is taken only in the pose in which it lands, even where a step makes it on the face. Some have a form that is lower by 0.2 to about 2 eV, so such a step can be far too slow.", "rates": "Harmonic transition-state theory, on the adsorbates' own modes less a saddle's lowest, with those under 50 cm⁻¹ raised to that, and ideal gases with their full entropy. There's no tunnelling, and equivalent paths count once. Diffusion and a molecule's landing in its adsorbed state are assumed to have no barrier. An atom joins or leaves a solid, with no barrier, as a bare adatom. On a flat face a lone one usually lies well above the solid, so the last ligand may leave more easily at a real step or island. A metal atom can also do so with one of the face's O, as at a kink, and in a further run with one halogen. Either can give etching, which may or may not be real. Where DFT's layers of a compound film's own elements, or of Al or Zn, gather into islands, atoms also pass straight between those and the solids, which can speed etching as well as growth, though a step's values are a lone adatom's. Other atoms first have to leave theirs.", "simulation": "Our own mean-field rate equations, with 15 sites a nm² and nothing fitted to measurements, ran from the clean face for up to 100 cycles. Residues can go on building up for thousands, so even a growth that isn't marked as still changing may later fall, or stop. By-products never return, one with a metal, Si or B but no C or H leaves no faster than its vapour pressure in that functional allows (where it isn't also a reactant, and the calculated solids and 100 Pa of O2 can make it up; RPBE's is often many powers of ten above the others', and can give false etching), and the face keeps its structure. In a cycle, residues stay on top and block the face, and a solid that their chemical potentials favour is only noted. The precursor was also run by itself, on the steps that all its cycles on this face share, and once more with its metal's carbides, nitrides, oxides and phosphides free to grow and one atomic layer of the film within reach. Any carbon of its own can also become graphite, with no barrier, in a third such run, and in no other. In those three its own O, and its N except on a nitride, are crowded as its other fragments are. No other solid has a surface of its own, so the model can miss the growth of an oxide that ends a real window. The cycles ended sooner only where they repeated exactly, or were very slow to integrate. Any others are marked as still changing if their deposit varied by over 5% plus 0.005 atoms a nm² in the last 30, unless they swing. A swing's mean can depend on the time steps. The metal and each calculated compound of the film's two elements can grow, with no barrier to nucleation or to mixing, though a bare metal atom reaches a compound only through its pure solid, and one atomic layer of the earlier film can react in each cycle, or in the whole of a reactant's run by itself. Many windows rest on that depth. Si or B that nothing takes up stays adsorbed, so its dose limits itself by assumption. Bare foreign adatoms that are under 1e-20 a site name no solid, unless the face also holds islands of them, or bare carbon chains.", "crowding": "A fragment's binding weakens as in DFT's layers of it, or of one with the same two or more atoms other than H, and steeply beyond the densest, which a small cell can make too sharp for a large ligand. Any other, and NH3, is raised by the layer's spreading pressure times its van der Waals footprint, and if it's volatile by at most its binding. Any attraction in DFT's layers is left out, unless single atoms gather into islands. A gas with a calculated vapour pressure counts as volatile above 1e-4 Pa, a sharp switch that can itself start or stop the growth. Only this cycle's own layers lend their curves, so another cycle on this face may crowd the same fragment differently. A molecule that may lie on top of the layer takes almost no room, so one that evaporates slowly can pile up past a layer. A metal complex's saddle is raised as its reactants are, and any other by the mean of its two sides. There are no hydrogen bonds between unlike species, so NH3 and H2O are hindered too much. In 5678 of our rev-vdW-DF2 calculations of a fragment or a saddle in a layer of another, made after this rule was chosen, the mean rise was 0.52 eV, and 0.80 eV by this rule, whose mean error was 0.50 eV (77% of the rises' mean size). 40% of those layers were of O, CO, Cl or F, and 75% on pure metals. A full layer can jam, since a step's products need their whole size in it, which can give a false lack of growth. Growth can be very sensitive to those sizes: making one residue 7% smaller cut one cycle's a hundredfold, and giving fragments that differ only in H their own sizes, in place of one, moved some onsets by over 200 K, in several functionals alike. The model also assumes that H crowds only H, that bare metal atoms crowd only each other, that a co-reactant's own O, N, halogen, Si, B, Al or Zn species crowd only each other (but for O beside a halide or oxide precursor), and that all the rest crowd each other. In DFT's layers those groups do crowd each other. The assumption stands in for a real layer's defects and for reactions on top of it, so the groups' amounts can add up to more than a real face holds. One further run has a single group."}, "checks_against_measurements": ["This model missed our pass mark against published processes (70% of each outcome right, and temperatures within 50 K, better than guessing their median and 75% in order). So did an earlier version, whose cases guided its changes. It ran at its own doses, on flat faces, and is fitted to no case, but wasn't built blind to any. Growth counted, self-limited or not, at any temperature that the paper tried, unless one foreign solid stayed favoured. The figures are rev-vdW-DF2's. Its new cases are too few for a pass. Of 6 processes that grew the metal, it grew it in 3, but all of those are just old cases with one more dose. In 6 that grew an oxide or a nitride, it grew no metal, but nothing else either. For 7 precursors, its temperatures of decomposition were a mean 219 K from the published ones (42% of the absolute temperature; +162 K with its sign), or 120 K (23%; +40 K) if their carbon can become graphite, against 85 K for guessing their median. Many of the published ones are only upper bounds, and one is disputed. On the old cases, which are no test of the changes, it grew the metal in 19 of the 24 that did (RPBE in 4, and rev-vdW-DF2 in 2 if every adsorbate crowds every other), and wrongly in 3 of the 11 that didn't. It was off by 78 K (16%; +58 K) in 18 lowest reported temperatures of growth, against 47 K for guessing, and by 267 K (50%; +255 K) in 8 of decomposition, or 126 K (24%; +37 K) with graphite, against 86 K. Temperatures outside 50 to 650 °C count as those ends, and without graphite 9 of the 15 precursors didn't decompose below 650 °C. Most of the processes that grew the metal burn the ligands of Ru, Rh or Ir, and none confirms the model's growth from a chloride, or of a silicide or an aluminide.", "The model also missed our pass mark on published processes for Co, Cu, Ni, Pt, W and four nitrides, with no silicide or aluminide among them. They were listed beforehand, but the model was then changed after runs on closely related cycles, and a few weren't calculated. In rev-vdW-DF2 it grew the metal in 13 of 15 that did (7 if every adsorbate crowds every other, and 4 in RPBE), though two of those were only a Cu precursor's own decomposition. The count stayed at 13 until more of nitrogen's steps were added, which made it 14, but that came after these results had been seen, so the gain is no test. It grew the metal in just 2 of 12 more that had been set aside as poorer tests. It grew a conducting nitride in 2 of 10 that did, and only from 450 °C. Of 28 that gave an oxide, another nitride or nothing, it wrongly grew the conductor in 11 (4 with that crowding), and nothing in 14. With O₂ or O₃ as the only co-reactant, all 12 processes of Co, Cu, Ni and W really gave oxides, but it gave the metal in 7. It was off by a mean 122 K (23% of the absolute temperature; +89 K with its sign) in 11 lowest reported temperatures of growth, most of all on the nitrides, against 79 K for guessing their median. In 11 temperatures of decomposition, many only bounds and none on Cu or Ni, it was off by 264 K (51%; +264 K), or 135 K (26%; +84 K) with graphite, against 66 K. Those figures count as 650 °C the 2 that didn't grow below that, and the 7 that didn't decompose (1 with graphite).", "Against the tabulated enthalpies of 26 whole reactions of 12 precursors (halides, carbonyls and RuO₄), for each molecule of precursor, the mean absolute error was 1.57 eV (47% of the mean size) in rev-vdW-DF2, 1.59 (47%) in r²SCAN+rVV10, 1.94 (57%) in optB88-vdW and 1.76 (52%) in RPBE. Every one was too far uphill in every method, so the methods' spread doesn't show this error. VASP repeated three of them in all but RPBE, and was a further 0.05 to 0.36 eV uphill (2% to 13% of the error). In rev-vdW-DF2, 93 differences between them of over 0.3 eV (5.1 on average) were 15% off, and 95% had the right sign. So rev-vdW-DF2 missed our pass mark (0.5 eV and 15%). For 3 that burn two precursors' ligands, the mean absolute error was 5.53 eV (8.9% of the mean size) in rev-vdW-DF2, 4.46 (7.1%) in r²SCAN+rVV10, 5.67 (9.1%) in optB88-vdW and 4.88 (7.8%) in RPBE. So rev-vdW-DF2 missed our pass mark (the same).", "Against 15 barriers of small molecules on Ru, Rh, Ir and NiAl, derived from measurements (three are those of functionals that match molecular beams, one of them RPBE), the mean absolute error was 0.41 eV (46% of the mean size) in rev-vdW-DF2, 0.50 (55%) in r²SCAN+rVV10, 0.35 (39%) in optB88-vdW and 0.16 (18%) in RPBE. On average rev-vdW-DF2 put the 7 from the gas 0.56 eV (77%) too low, the 5 splittings on the surface 0.29 eV (31%) too low and the 3 recombinations 0.28 eV (22%) too high. In rev-vdW-DF2, 29 differences between them of over 0.2 eV (0.87 on average) were 58% off, and 86% had the right sign. So rev-vdW-DF2 missed our pass mark (0.2 eV and 25%, with differences under 50% off and 85% right in sign). RPBE met it. Trends between faces are barely tested. No measured case had a halogen, a precursor or a large ligand, or was on Mo or a silicide.", "Against 9 binding energies of H, O and small molecules on Ru, Rh and Ir, derived from measurements, the mean absolute error was 0.33 eV (29% of the mean size) in rev-vdW-DF2, 0.49 (43%) in r²SCAN+rVV10, 0.33 (29%) in optB88-vdW and 0.29 (25%) in RPBE. In rev-vdW-DF2, all of them were too strong. RPBE's error is mostly that of NH₃ and two alkanes, which it binds too weakly or not at all. In rev-vdW-DF2, 7 differences between them of over 0.2 eV (0.61 on average) were 25% off, and 100% had the right sign. So rev-vdW-DF2 missed our pass mark (0.2 eV and 25%, with differences under 50% off and 85% right in sign). Trends between faces are barely tested. No measured case had a halogen, a precursor or a large ligand, or was on Mo or a compound."], "this_network": {"fragments": 48, "steps": {"with a saddle": 59, "with no saddle on their lowest proposed path": 4, "with an estimated top": 3, "dropped, since a fragment of theirs falls apart by itself": 2}, "layers": 8}, "how_steps_are_given": "Each functional's list is the reaction energy and the barrier (electronic, in eV), and log10 of the rate constant per second at 200, 300 and 400 °C. All are for the bare face, and count from reactants that lie apart, so crowding changes them. A rate is the constant times each reactant's coverage, and a landing's is for one site at its dose's pressure. The bonds and the prefactor are rev-vdW-DF2's, and the prefactor goes with the electronic barrier at 300 °C. The lists of fastest steps rank only scissions, chosen transfers and desorption, and not additions or most other reverse steps, which may be faster.", "cycle": {"simulation": "rev-vdW-DF2's at 375 °C", "outcome": "self-limited growth, off the film's composition", "its last cycle's balance for each Mo atom, to two figures, without traces but with side reactions, which an endless supply of gas can make huge": "1.7 MoBr4(g) + 750000 SiH2Cl2(g) → MoSi2(s) + 0.67 MoBr3(g) + 61 SiHCl3(g) + 0.081 SiH2Br2(g) + 2.1 SiBr2(g) + 750000 SiCl2(g) + 54 SiH3Cl(g) + 750000 H2(g) + 0.35 HBr(g) + 1.4 HCl(g)", "doubt": "For its gases to leave at 375 °C, the model's crowding has to weaken their binding: MoBr3's by at least 2.7 eV. On a real face they may stay, or react in another way.", "route": "One closed route along that cycle's net flows, for one unit of MoSi2. Others run beside it, so its net reaction needn't be the balance.", "net": {"reaction": "MoBr4(g) + 12 SiH2Cl2(g) → MoSi2(s) + 8 SiHCl3(g) + 2 SiBr2(g) + 8 H2(g)", "electronic energy, and free energy at 200, 300 and 400 °C with each gas at 1 bar, in eV": {"rev-vdW-DF2": [-1.7, -4.21, -4.65, -5.11], "r²SCAN+rVV10": [-0.83, -3.34, -3.78, -4.24], "optB88-vdW": [-0.97, -3.48, -3.93, -4.38], "RPBE": [-0.66, -3.17, -3.61, -4.07]}, "agreement": "The functionals agree on the sign at 300 °C, where they differ by up to 1.04 eV, or 26% of its mean size.", "by_other_methods": {"about": "Enthalpy at 298 K, partly from measurement. The gases and the solid's free atoms are in each method, in Gaussians, with rev-vdW-DF2's vibrations. The atoms condense by their elements' measured enthalpies of sublimation (CRC Handbook, 2000), and a compound forms from its elements in rev-vdW-DF2. It has no spin–orbit coupling, whose lowering of a heavy atom would put deposition further downhill. No rate or simulation uses it. Against the tabulated enthalpies of 12 reductions of gaseous halides and oxides by H₂, the mean absolute error was 0.46 eV (20% of the mean size) in ωB97M-V, 0.55 (23%) in ωB97M(2) and 0.35 (15%) in CCSD(T). So ωB97M-V missed our pass mark (0.5 eV and 15%). On the 26 reactions by which the slabs' methods were checked, the mean absolute error was 0.72 eV (21% of the mean size) in ωB97M-V, 0.85 (25%) in ωB97M(2) and 0.32 (9.4%) in CCSD(T). On the 3 that burn ligands, the mean absolute error was 1.68 eV (2.7% of the mean size) in ωB97M-V, 1.68 (2.7%) in ωB97M(2) and 0.32 (2.1%) in CCSD(T) (on the 1 that gave a value). No scored case had Rh or Ir.", "enthalpy_at_25_°C_eV": {"CCSD(T)": -2.48, "ωB97M-V": -2.55, "ωB97M(2)": -2.06}}}, "doses": [{"dose": "MoBr4", "sum": "MoBr4(g) + 4 Si* → MoSi2(s) + 2 SiBr2(g)", "steps": [{"step": "MoBr4(g) → MoBr4*", "rev-vdW-DF2": [-3.17, 0.0, 3.6, 3.6, 3.5], "r²SCAN+rVV10": [-3.04, 0.0, 3.6, 3.6, 3.5], "optB88-vdW": [-3.13, 0.0, 3.6, 3.6, 3.5], "RPBE": [-1.44, 0.0, 3.6, 3.6, 3.5]}, {"step": "MoBr4* → MoBr3* + Br*, with no saddle by assumption", "note": "Many starts of MoBr4* fell apart as they relaxed on the learned potential PET-MAD, so the simulation lets it split and rejoin with no saddle, beside any path that has one. DFT didn't test that.", "reaction_energy_eV": {"rev-vdW-DF2": -2.21, "r²SCAN+rVV10": -2.31, "optB88-vdW": -2.1, "RPBE": -1.96}}, {"step": "MoBr3* → MoBr2* + Br*", "rev-vdW-DF2": [-0.35, 0.46, 7.3, 8.1, 8.7], "r²SCAN+rVV10": [-0.41, 0.45, 7.4, 8.2, 8.8], "optB88-vdW": [-0.33, 0.49, 7.0, 7.9, 8.6], "RPBE": [-0.2, 0.5, 6.9, 7.8, 8.5], "bonds_at_the_saddle": "Mo–Br 4.01 Å", "log10_prefactor": 12.2}, {"step": "MoBr2* → MoBr* + Br*", "rev-vdW-DF2": [0.49, 1.37, -1.7, 0.8, 2.6], "r²SCAN+rVV10": [0.52, 1.46, -2.7, 0.0, 1.9], "optB88-vdW": [0.46, 1.36, -1.6, 0.9, 2.7], "RPBE": [0.39, 1.13, 0.9, 3.0, 4.5], "bonds_at_the_saddle": "Mo–Br 3.88 Å", "log10_prefactor": 12.9}, {"step": "MoBr* → Mo* + Br*", "rev-vdW-DF2": [0.52, 1.34, -1.3, 1.1, 2.9], "r²SCAN+rVV10": [0.58, 1.43, -2.3, 0.3, 2.2], "optB88-vdW": [0.5, 1.32, -1.1, 1.3, 3.1], "RPBE": [0.45, 1.15, 0.7, 2.8, 4.3], "bonds_at_the_saddle": "Mo–Br 3.49 Å", "log10_prefactor": 12.9}, {"step": "Br* + Si* → SiBr*", "times": "2", "rev-vdW-DF2": [0.26, 1.01, 2.1, 3.9, 5.3], "r²SCAN+rVV10": [0.26, 1.18, 0.2, 2.4, 4.0], "optB88-vdW": [0.2, 0.95, 2.7, 4.5, 5.7], "RPBE": [0.1, 1.1, 1.1, 3.1, 4.6], "bonds_at_the_saddle": "Si–Br 2.64 Å", "log10_prefactor": 12.8}, {"step": "SiBr* + Br* → SiBr2*", "times": "2", "rev-vdW-DF2": [0.48, 1.05, 1.7, 3.6, 5.0], "r²SCAN+rVV10": [0.52, 1.16, 0.5, 2.6, 4.1], "optB88-vdW": [0.44, 1.04, 1.8, 3.7, 5.1], "RPBE": [0.39, 1.02, 2.0, 3.9, 5.2], "bonds_at_the_saddle": "Br–Si 2.74 Å", "log10_prefactor": 12.9}, {"step": "SiBr2* → SiBr2(g)", "times": "2", "rev-vdW-DF2": [2.64, 2.64, -10.1, -5.4, -2.1], "r²SCAN+rVV10": [2.96, 2.96, -13.5, -8.2, -4.5], "optB88-vdW": [2.63, 2.63, -10.0, -5.3, -2.0], "RPBE": [1.8, 1.8, -1.2, 2.0, 4.2], "log10_prefactor": 17.8}, {"step": "Mo* → Mo(s)", "reaction_energy_eV": {"rev-vdW-DF2": -1.62, "r²SCAN+rVV10": -1.6, "optB88-vdW": -1.6, "RPBE": -1.41}}, {"step": "1/2 Mo(s) + Si* → 1/2 MoSi2(s)", "times": "2", "reaction_energy_eV": {"rev-vdW-DF2": -0.9, "r²SCAN+rVV10": -0.98, "optB88-vdW": -0.83, "RPBE": -0.88}}]}, {"dose": "SiH2Cl2", "sum": "12 SiH2Cl2(g) → 8 SiHCl3(g) + 8 H2(g) + 4 Si*", "steps": [{"step": "SiH2Cl2(g) → SiH2Cl2*", "times": "12", "rev-vdW-DF2": [-1.37, 0.0, 4.9, 4.9, 4.8], "r²SCAN+rVV10": [-1.5, 0.0, 4.9, 4.9, 4.8], "optB88-vdW": [-1.27, 0.0, 4.9, 4.9, 4.8], "RPBE": [-0.47, 0.0, 4.9, 4.9, 4.7]}, {"step": "SiH2Cl2* → SiHCl2* + H*", "times": "12", "rev-vdW-DF2": [-0.76, 0.0, 12.4, 12.4, 12.4], "r²SCAN+rVV10": [-0.76, 0.01, 12.4, 12.4, 12.4], "optB88-vdW": [-0.81, 0.0, 12.4, 12.4, 12.4], "RPBE": [-0.77, 0.0, 12.5, 12.4, 12.4], "bonds_at_the_saddle": "Si–H 1.81 Å", "log10_prefactor": 12.4}, {"step": "SiHCl2* → SiHCl* + Cl*", "times": "4", "rev-vdW-DF2": [-0.21, 0.85, 3.8, 5.4, 6.5], "r²SCAN+rVV10": [-0.18, 0.96, 2.7, 4.4, 5.7], "optB88-vdW": [-0.24, 0.84, 3.9, 5.5, 6.6], "RPBE": [-0.08, 0.82, 4.1, 5.6, 6.7], "bonds_at_the_saddle": "Si–Cl 2.31 Å", "log10_prefactor": 12.9}, {"step": "SiHCl2* → SiCl2* + H*", "times": "8", "rev-vdW-DF2": [-0.11, 0.73, 5.9, 7.2, 8.2], "r²SCAN+rVV10": [-0.1, 0.77, 5.5, 6.9, 7.8], "optB88-vdW": [-0.11, 0.72, 6.0, 7.3, 8.2], "RPBE": [-0.09, 0.75, 5.7, 7.0, 8.0], "bonds_at_the_saddle": "Si–H 2.79 Å", "log10_prefactor": 13.7}, {"step": "SiHCl* → SiCl* + H*", "times": "4", "rev-vdW-DF2": [-0.23, 0.56, 6.9, 7.9, 8.6], "r²SCAN+rVV10": [-0.28, 0.44, 8.2, 9.0, 9.5], "optB88-vdW": [-0.17, 0.64, 6.1, 7.2, 8.0], "RPBE": [-0.23, 0.4, 8.6, 9.3, 9.8], "bonds_at_the_saddle": "Si–H 1.86 Å", "log10_prefactor": 12.8}, {"step": "SiCl* → Cl* + Si*", "times": "4", "rev-vdW-DF2": [-0.14, 0.93, 2.8, 4.6, 5.8], "r²SCAN+rVV10": [-0.13, 1.09, 1.2, 3.2, 4.6], "optB88-vdW": [-0.09, 0.94, 2.7, 4.5, 5.7], "RPBE": [0.01, 0.93, 2.9, 4.6, 5.8], "bonds_at_the_saddle": "Si–Cl 2.17 Å", "log10_prefactor": 12.8}, {"step": "SiCl2* + Cl* → SiCl3*", "times": "8", "rev-vdW-DF2": [0.82, 1.13, 0.7, 2.8, 4.2], "r²SCAN+rVV10": [0.86, 1.19, 0.0, 2.3, 3.8], "optB88-vdW": [0.83, 1.15, 0.5, 2.6, 4.1], "RPBE": [0.8, 0.99, 2.1, 4.0, 5.2], "bonds_at_the_saddle": "Si–Cl 2.43 Å", "log10_prefactor": 12.7}, {"step": "SiCl3* + H* → SiHCl3*", "times": "8", "rev-vdW-DF2": [1.29, 1.37, -1.4, 1.2, 3.0], "r²SCAN+rVV10": [1.29, 1.35, -1.2, 1.4, 3.1], "optB88-vdW": [1.19, 1.3, -0.7, 1.8, 3.5], "RPBE": [0.89, 1.11, 1.4, 3.5, 4.9], "bonds_at_the_saddle": "Si–H 1.55 Å", "log10_prefactor": 13.2}, {"step": "SiHCl3* → SiHCl3(g)", "times": "8", "rev-vdW-DF2": [0.38, 0.38, 12.2, 12.8, 13.1], "r²SCAN+rVV10": [0.41, 0.41, 12.0, 12.6, 12.9], "optB88-vdW": [0.47, 0.47, 11.3, 12.0, 12.5], "RPBE": [-0.36, 0.0, 13.0, 13.1, 13.1], "log10_prefactor": 16.1}, {"step": "2 H* → H2*", "times": "8", "note": "Its top is the highest of several saddles.", "rev-vdW-DF2": [1.01, 1.18, 2.1, 4.3, 6.0], "r²SCAN+rVV10": [1.17, 1.29, 0.9, 3.4, 5.2], "optB88-vdW": [0.96, 1.14, 2.5, 4.7, 6.3], "RPBE": [0.86, 1.11, 2.8, 5.0, 6.5], "bonds_at_the_saddle": "H–H 0.76 Å", "log10_prefactor": 14.8}, {"step": "H2* → H2(g)", "times": "8", "rev-vdW-DF2": [0.06, 0.06, 11.4, 11.4, 11.3], "r²SCAN+rVV10": [0.05, 0.05, 11.5, 11.4, 11.4], "optB88-vdW": [0.07, 0.07, 11.3, 11.2, 11.2], "RPBE": [-0.01, 0.0, 12.2, 12.0, 11.8], "log10_prefactor": 11.9}]}]}, "competing_reactions": {"fastest_steps_of_each_reactant_and_ligand": {"MoBr4*": [{"step": "MoBr4* + Si* → MoBr3* + SiBr*", "note": "Its top isn't a converged saddle, but is held where a learned potential's was.", "rev-vdW-DF2": [-1.95, 0.0, 13.0, 13.1, 13.1], "r²SCAN+rVV10": [-2.05, 0.0, 13.0, 13.1, 13.1], "optB88-vdW": [-1.9, 0.0, 13.0, 13.1, 13.1], "RPBE": [-1.86, 0.0, 13.0, 13.1, 13.1], "log10_prefactor": 13.1}, {"step": "MoBr4* → MoBr3* + Br*, with no saddle by assumption", "values": "as above"}, {"step": "MoBr4* → MoBr3* + Br*", "note": "Its lowest proposed path had no saddle. Any further barrier is the height of a pose on that path over the lowest one.", "rev-vdW-DF2": [-2.21, 0.36, 9.0, 9.8, 10.3], "r²SCAN+rVV10": [-2.31, 0.28, 9.9, 10.5, 10.9], "optB88-vdW": [-2.1, 0.41, 8.5, 9.3, 9.9], "RPBE": [-1.96, 0.69, 5.6, 6.9, 7.9], "log10_prefactor": 12.9}, {"step": "MoBr4* → MoBr4(g)", "rev-vdW-DF2": [3.17, 3.17, -14.7, -9.0, -5.0], "r²SCAN+rVV10": [3.04, 3.04, -13.2, -7.8, -4.0], "optB88-vdW": [3.13, 3.13, -14.2, -8.6, -4.7], "RPBE": [1.44, 1.44, 3.8, 6.2, 7.9], "log10_prefactor": 18.9}], "SiH2Cl2*": [{"step": "SiH2Cl2* → SiHCl2* + H*", "values": "as above"}, {"step": "SiH2Cl2* → SiH2Cl2(g)", "rev-vdW-DF2": [1.37, 1.37, 2.3, 4.8, 6.5], "r²SCAN+rVV10": [1.5, 1.5, 1.0, 3.7, 5.6], "optB88-vdW": [1.27, 1.27, 3.4, 5.7, 7.2], "RPBE": [0.47, 0.47, 12.0, 12.8, 13.1], "log10_prefactor": 16.9}, {"step": "SiH2Cl2* → SiH2Cl* + Cl*", "rev-vdW-DF2": [-0.91, 1.06, 1.5, 3.4, 4.8], "r²SCAN+rVV10": [-0.88, 1.18, 0.2, 2.4, 3.9], "optB88-vdW": [-0.99, 1.09, 1.1, 3.1, 4.6], "RPBE": [-0.8, 1.19, 0.1, 2.3, 3.8], "bonds_at_the_saddle": "Cl–Si 2.88 Å", "log10_prefactor": 12.8}]}, "the_precursor_alone": {"about": "One dose and purge of the precursor on the clean face at 400 °C, in rev-vdW-DF2's simulation.", "gases_given_off_less_taken_up_per_nm2": {"MoBr4(g)": -3.5, "MoBr3(g)": 0.56, "SiBr2(g)": 0.36, "Br2(g)": 0.0088}, "left_on_each_nm2": {"MoBr3*": 3.0, "SiBr2*": 1.3, "Br*": 0.079}, "doubt": "For its gases to leave at 400 °C, the model's crowding has to weaken their binding: MoBr3's by at least 2.6 eV. On a real face they may stay, or react in another way.", "one_of_its_routes": "3/8 Mo5Si3(s) + MoBr4(g) → 5/8 Mo3Si(s) + MoBr3* + 1/2 SiBr2*", "steps": [{"step": "MoBr4(g) → MoBr4*", "values": "as above"}, {"step": "MoBr4* → MoBr3* + Br*, with no saddle by assumption", "values": "as above"}, {"step": "3/4 Mo5Si3(s) → 5/4 Mo3Si(s) + Si*", "times": "1/2", "reaction_energy_eV": {"rev-vdW-DF2": 0.93, "r²SCAN+rVV10": 1.01, "optB88-vdW": 0.9, "RPBE": 0.94}}, {"step": "Br* + Si* → SiBr*", "times": "1/2", "values": "as above"}, {"step": "SiBr* + Br* → SiBr2*", "times": "1/2", "values": "as above"}]}, "by_thermodynamics": {"about": "Each reactant's most favourable overall reaction by itself or with the film, whatever its rate, among the calculated solids and this network's gases, by rev-vdW-DF2's free energy at 300 °C.", "MoBr4": {"reaction": "Mo5Si3(s) + MoBr4(g) → 2 Mo3Si(s) + SiBr4(g)", "electronic energy, and free energy at 200, 300 and 400 °C with each gas at 1 bar, in eV": {"rev-vdW-DF2": [-1.4, -1.19, -1.15, -1.11], "r²SCAN+rVV10": [-1.17, -0.96, -0.91, -0.87], "optB88-vdW": [-1.31, -1.1, -1.06, -1.01], "RPBE": [-1.0, -0.79, -0.75, -0.7]}, "agreement": "The functionals agree on the sign at 300 °C, where they differ by up to 0.40 eV, or 41% of its mean size."}, "SiH2Cl2": {"reaction": "1/14 Mo5Si3(s) + SiH2Cl2(g) → 5/14 MoSi2(s) + 1/2 SiCl4(g) + H2(g)", "electronic energy, and free energy at 200, 300 and 400 °C with each gas at 1 bar, in eV": {"rev-vdW-DF2": [-0.37, -0.54, -0.57, -0.6], "r²SCAN+rVV10": [-0.38, -0.55, -0.58, -0.61], "optB88-vdW": [-0.26, -0.43, -0.46, -0.49], "RPBE": [-0.23, -0.4, -0.43, -0.46]}, "agreement": "The functionals agree on the sign at 300 °C, where they differ by up to 0.15 eV, or 29% of its mean size."}}, "decomposition_in_the_gas": {"method": "Single points in Gaussian bases in our DFT code, on PBE0-D3(BJ) structures, for the single steps that a search with the learned potential OrbMol-v2 found likeliest. Saddles have transition-state theory's rates, and bonds that break without one a ceiling, from rejoining at every collision. The rates are for 10 Pa of the vapour in 100 Pa of N2, and are forward ones alone, so less is lost where the products rejoin. Surfaces, chains and routes of several steps aren't counted, and can be far faster. Against 5 measured rates of silanes' and aluminium alkyls' eliminations at high pressure, the rates were off by a mean factor of 18.1 in ωB97M-V, 19.8 in PBE0-D3(BJ) and 86.0 in r²SCAN-D4. As free-energy barriers, in ωB97M-V, 8 differences between them of over 0.2 eV (0.68 on average) were 29% off, and 100% had the right sign. So ωB97M-V missed our pass mark (tenfold, with differences under 50% off and 85% right in sign). No transition metal's rate was checked, nor the slowing at low pressure. These rates aren't in the simulation.", "MoBr4": {"fastest_at_400_°C": "MoBr4 → MoBr3 + Br", "log10 of a ceiling on the calculated channels' forward rate per second at 200, 300 and 400 °C": {"ωB97M-V": [-12.1, -7.7, -4.7], "PBE0-D3(BJ)": [-14.4, -9.6, -6.3], "r²SCAN-D4": [-16.7, -11.4, -7.8], "ωB97M(2)": [-14.8, -9.8, -6.5], "CCSD(T)": [-13.7, -9.0, -5.8]}}, "SiH2Cl2": {"fastest_at_400_°C": "SiH2Cl2 → SiHCl + HCl", "log10 of the calculated channels' forward rate per second at 200, 300 and 400 °C": {"ωB97M-V": [-18.9, -13.3, -9.4], "PBE0-D3(BJ)": [-17.4, -12.1, -8.4], "r²SCAN-D4": [-18.2, -12.7, -8.9], "ωB97M(2)": [-19.7, -14.0, -10.0], "CCSD(T)": [-19.3, -13.6, -9.7]}}}}, "simulated_growth": {"about": "Simulated every 25 °C. Growth is the metal's atoms a nm² in the last cycle, and counts from 0.15. It's unlimited, as in chemical vapour deposition, if it's over 30 or if a dose of the precursor by itself still deposits over a quarter as much after 200 to 1,900 s of it, on the shared steps, which lack any traps or routes that this cycle's add. That deposit may then still be changing, by tenfold or more. What one reactant deposits otherwise is named at about that share, and etching is a net loss of the metal. Such rates assume an endless supply of gas. Self-limited growth needn't be saturated, since the cycle may clear the residues that stop a reactant by itself. A window is where growth is self-limited, the metal's share of the deposit is within 9 at.% of the film's, the precursor doesn't go on depositing with its residues, and no foreign solid is named. One is named only if it's favoured at the end of every dose (in unlimited growth, of the precursor's), among the elements and the incomplete set of compounds, nearly all binary, that were calculated. The face also has to hold over one atom a nm² of each of its foreign elements, even if only in whole ligands, so a solid may be favoured within a window too. Of several, the one that gains most for each of its atoms is named, though another may be more stable. All four functionals put every checked deposition from a halide, a carbonyl or RuO4 too far uphill, by about half of its enthalpy's mean size, so a lack of growth, or etching, may be false even where they agree.", "doubt": "Any metal from the precursor by itself grows at this compound face's rates, though it would soon cover the face, so such growth may be false. MoBr3 leaves as fast as its vapour pressure in the model allows at 350 to 425 °C in rev-vdW-DF2; 400 to 500 °C in r²SCAN+rVV10; 375 to 475 °C in optB88-vdW. That rate is an upper bound, and the pressure can be several powers of ten off, so any etching, onset or end of growth there is unsure.", "rev-vdW-DF2": {"outcomes": {"50 to 325 °C": "no growth of Mo5Si3", "350 to 475 °C": "self-limited growth, off the film's composition", "500 to 650 °C": "self-limited growth, off the film's composition; a dose converts or removes nearly all of the main solid within reach, so the amounts may depend on that assumed depth"}, "°C": [100, 150, 200, 250, 300, 350, 400], "Mo in a cycle": [0, 0, 0, 0, 0.024, 0.27, 1.3], "Si in a cycle": [0, 0.023, 0, 0, 0.047, 0.53, 2.6], "Mo from the precursor alone": [0, 0, 0, 0, 0, 0, 0], "at_325_°C_where_the_cycles_give_no_growth": {"left_on_each_nm2": {"Si*": 3.2, "MoBr3*": 2.3, "Cl*": 1.3, "MoBr2*": 0.66}, "most_limiting_step": "MoBr* → Mo* + Br*, in the dose and purge of MoBr4. Its barrier on the bare face is 1.34 eV. Made ten times faster both ways, it raises the growth a few cycles later from 0.099 to 0.23, the most of 25 tried that pile up no residue. Over the last 20 of 200 more cycles the mean growth is 0.23 with that haste, and 0.099 without. It makes a bare adatom, which real growth may not need."}}, "r²SCAN+rVV10": {"outcomes": {"50 to 375 °C": "no growth of Mo5Si3", "400 to 500 °C": "self-limited growth, off the film's composition", "525 to 650 °C": "self-limited growth, off the film's composition; a dose converts or removes nearly all of the main solid within reach, so the amounts may depend on that assumed depth"}, "°C": [100, 150, 200, 250, 300, 350, 400], "Mo in a cycle": [0, 0, 0, 0, 0, 0.031, 0.33], "Si in a cycle": [0, 0, 0, 0, 0, 0.063, 0.66], "Mo from the precursor alone": [0, 0, 0, 0, 0, 0, 0], "at_375_°C_where_the_cycles_give_no_growth": {"left_on_each_nm2": {"Si*": 11, "MoBr3*": 1.7, "MoBr2*": 1.3, "SiCl*": 0.15}, "most_limiting_step": "MoBr* → Mo* + Br*, in the dose and purge of MoBr4. Its barrier on the bare face is 1.43 eV. Made ten times faster both ways, it raises the growth a few cycles later from 0.12 to 0.33, the most of 16 tried that pile up no residue. Over the last 20 of 200 more cycles the mean growth is 0.33 with that haste, and 0.12 without. It makes a bare adatom, which real growth may not need."}}, "optB88-vdW": {"outcomes": {"50 to 325 °C": "no growth of Mo5Si3", "350 to 450 °C": "self-limited growth, off the film's composition", "475 to 650 °C": "self-limited growth, off the film's composition; a dose converts or removes nearly all of the main solid within reach, so the amounts may depend on that assumed depth"}, "°C": [100, 150, 200, 250, 300, 350, 400], "Mo in a cycle": [0, 0, 0, 0, 0.033, 0.35, 1.3], "Si in a cycle": [0, 0.005, 0, 0, 0.065, 0.69, 2.5], "Mo from the precursor alone": [0, 0, 0, 0, 0, 0, 0], "at_325_°C_where_the_cycles_give_no_growth": {"left_on_each_nm2": {"MoBr3*": 2.4, "Si*": 2.3, "Cl*": 1.6, "MoBr2*": 0.59}, "most_limiting_step": "MoBr* → Mo* + Br*, in the dose and purge of MoBr4. Its barrier on the bare face is 1.32 eV. Made ten times faster both ways, it raises the growth a few cycles later from 0.12 to 0.27, the most of 16 tried that pile up no residue. Over the last 20 of 200 more cycles the mean growth is 0.27 with that haste, and 0.12 without. It makes a bare adatom, which real growth may not need."}}, "RPBE": {"outcomes": {"50 to 300 °C": "no growth of Mo5Si3", "400 to 425 °C": "self-limited growth; a dose converts or removes nearly all of the main solid within reach, so the amounts may depend on that assumed depth", "450 to 525 °C": "self-limited growth, off the film's composition; a dose converts or removes nearly all of the main solid within reach, so the amounts may depend on that assumed depth", "550 to 650 °C": "etching; a dose converts or removes nearly all of the main solid within reach, so the amounts may depend on that assumed depth"}, "°C": [100, 150, 200, 250, 300, 350, 400], "Mo in a cycle": [0, 0, 0, 0, 0.089, 0.58, 0.94], "Si in a cycle": [0, 0, 0, 0.0094, 0.054, 0.34, 0.56], "Mo from the precursor alone": [0, 0, 0, 0, 0, 0.0055, 0], "at_300_°C_where_the_cycles_give_no_growth": {"left_on_each_nm2": {"Cl*": 3.2, "MoBr3*": 2.3, "Br*": 0.36, "MoBr2*": 0.35}, "most_limiting_step": "Br* + H* → HBr*, in the dose and purge of SiH2Cl2. Its barrier on the bare face is 1.81 eV. Made ten times faster both ways, it raises the growth a few cycles later from 0.089 to 0.35, the most of 24 tried that pile up no residue. Over the last 20 of 200 more cycles the mean growth is 0.33 with that haste, and 0.089 without."}}, "rev-vdW-DF2, if every adsorbate crowds every other": {"50 to 125 °C": "no growth of Mo5Si3, with solid MoBr2 favoured", "150 to 450 °C": "no growth of Mo5Si3", "475 to 575 °C": "self-limited growth, off the film's composition", "600 to 650 °C": "unlimited growth, off the film's composition; a dose converts or removes nearly all of the main solid within reach, so the amounts may depend on that assumed depth"}, "rev-vdW-DF2, if a metal atom can join or leave the film with one halogen, as at a kink": {"50 to 225 °C": "no growth of Mo5Si3", "250 to 400 °C": "self-limited growth, off the film's composition", "425 to 475 °C": "self-limited growth, off the film's composition; a dose converts or removes nearly all of the main solid within reach, so the amounts may depend on that assumed depth", "500 to 600 °C": "unlimited growth, off the film's composition; a dose converts or removes nearly all of the main solid within reach, so the amounts may depend on that assumed depth", "625 to 650 °C": "unlimited growth, off the film's composition"}}, "one_simulated_cycle": {"about": "Cycle 4 of rev-vdW-DF2's simulation at 375 °C, on each nm². Only the largest amounts are given.", "doses": [{"dose": "MoBr4", "gases_given_off_less_taken_up": {"MoBr4(g)": -1.1, "SiBr2(g)": 0.47, "MoBr3(g)": 0.44, "SiCl2(g)": 0.011}, "left_after_its_purge": {"Si*": 5.0, "MoBr3*": 2.8, "SiBr*": 0.3, "MoBr2*": 0.23, "SiBr2*": 0.22, "Cl*": 0.11}, "change_in_solids": {"MoSi2(s)": 0.58}}, {"dose": "SiH2Cl2", "gases_given_off_less_taken_up": {"SiH2Cl2(g)": -490000, "H2(g)": 490000, "SiCl2(g)": 490000, "SiHCl3(g)": 40, "SiH3Cl(g)": 35, "HCl(g)": 0.9, "SiBr2(g)": 0.89}, "left_after_its_purge": {"Si*": 7.1, "MoBr2*": 1.6, "MoBr3*": 1.4, "Br*": 0.13, "SiCl*": 0.067, "Cl*": 0.063}, "change_in_solids": {"MoSi2(s)": 0.07}}]}, "simulated_window_up_to_400_°C": {"rev-vdW-DF2": "none", "r²SCAN+rVV10": "none", "optB88-vdW": "none", "RPBE": "325 to 400 °C", "agreement": "The functionals disagree on whether there is one.", "rev-vdW-DF2, if every adsorbate crowds every other": "none", "rev-vdW-DF2, if a metal atom can join or leave the film with one halogen, as at a kink": "none", "self-limited growth, without the window's other conditions": {"rev-vdW-DF2": "350 to 400 °C", "r²SCAN+rVV10": "400 °C", "optB88-vdW": "350 to 400 °C", "RPBE": "325 to 400 °C"}}}